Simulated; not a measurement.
{"material": "amorphous Ba₀.₉Sc₀.₁O₁.₀₅ on 4H-SiC", "family": "amorphous insulators on GaN and silicon carbide", "design": {"channel": "4H-SiC", "host": "Ba", "guest": "Sc", "share": 0.1, "nitrogen": 0}, "what": "one periodic stack of amorphous Ba₀.₉Sc₀.₁O₁.₀₅ and 4H-SiC(0001), with two interfaces", "formula": "Ba37Sc4C120H24O55Si120", "method": "Quenched from the melt with the learned potential PET-MAD, and partly relaxed in r²SCAN with the channel's inner planes held. The barriers use this stack's line-up, HSE06 edges for the channel, and dielectric-dependent PBE0 edges for the vibrating glass. The channel is two mirrored halves, whose backs are capped with hydrogen and face each other across a gap.", "check_against_measurements": {"summary": "Barriers for holes were compared with 18 photoemission values from three groups, mostly of simple oxides on GaN. A change of insulator within one group's values was 0.63 eV off, against 1.03 eV for predicting no change, but among the metal oxides alone it was hardly better than predicting no change. Barriers for electrons failed the same check (1.6 eV off, no better than no change), and oxynitrides, the interface's own dipole and the other properties are unchecked.", "properties": {"barrier for holes": {"bar": "missed, with an error in a change of 0.63 eV, where 0.5 was allowed and predicting no change gives 1.03", "least_change_taken_as_resolved": "0.65 eV"}}, "failed": {"barrier for electrons": "an error in a change of 1.63 eV, against a bar of 0.50 and 1.60 for predicting no change"}}, "known_limit": "Against 12 measured cases on GaN and SiC, ten of this method's conduction edges were within about 0.8 eV, as often high as low. MgO's was about 3 eV too low, and that of an oxide of Al and Ti 1.5 eV too high. So a change in the barrier for electrons between insulators was no better than predicting none.", "caveats": ["By our own rule, a cell is partly crystallised if its cations' strongest Bragg peak is over half a perfect crystal's. Glassy ones have 0.15 to 0.4 of it, and some lie between.", "The hybrid's gaps of these glasses can miss those of real films by about 2 eV either way. Silica's is 9.9 eV against a measured 8.9 (Afanas'ev and Stesmans, 2000), and MgO's barriers on GaN are 2.3 eV for holes and 0.1 for electrons, against a measured 1.2 and 2.8 (Supardan and colleagues, 2019)."], "quench_ps": 13.8, "partly_crystallised": false, "strongest_bragg_peak_of_the_cations": 0.259, "barriers_ev": {"electrons": -0.826, "holes": 1.443}, "r2scan_gap_at_one_k_point_ev": 0.397, "largest_force_left_ev_angstrom": 0.135, "structure_from_learned_potential": {"lattice_angstrom": [[9.228, 5.328, 0.0], [-9.228, 5.328, 0.0], [0.0, 0.0, 54.93]], "sites_fractional": [["Si", 0.0002, 0.5014, 0.5003], ["Si", 0.1718, 0.8367, 0.5011], ["Si", 0.9987, 0.0014, 0.5026], ["Si", 0.1641, 0.3392, 0.5], ["Si", 0.3334, 0.6675, 0.4884], ["Si", 0.3354, 0.1656, 0.5011], ["Si", 0.5003, 0.5026, 0.5006], ["Si", 0.6617, 0.8272, 0.5004], ["Si", 0.4992, 0.0024, 0.5007], ["Si", 0.6668, 0.3333, 0.489], ["Si", 0.8267, 0.6629, 0.5005], ["Si", 0.8351, 0.1752, 0.5004], ["C", 0.1653, 0.6676, 0.4872], ["C", 0.3345, 0.0015, 0.488], ["C", 0.1676, 0.1693, 0.4895], ["C", 0.3347, 0.4999, 0.4869], ["C", 0.5006, 0.8369, 0.4872], ["C", 0.4991, 0.3349, 0.4876], ["C", 0.6646, 0.6653, 0.4875], ["C", 0.8307, 0.0011, 0.4896], ["C", 0.6652, 0.1646, 0.487], ["C", 0.8349, 0.5015, 0.4871], ["C", 0.9994, 0.8324, 0.4897], ["C", 0.9996, 0.3368, 0.4873], ["Si", 0.1649, 0.6669, 0.4524], ["Si", 0.3328, 0.0003, 0.4538], ["Si", 0.1657, 0.1658, 0.4544], ["Si", 0.3337, 0.4985, 0.4523], ["Si", 0.5017, 0.8356, 0.4524], ["Si", 0.4984, 0.3335, 0.4526], ["Si", 0.6669, 0.667, 0.4535], ["Si", 0.834, 0.0002, 0.4544], ["Si", 0.6663, 0.1649, 0.4523], ["Si", 0.8349, 0.5015, 0.4524], ["Si", 0.9999, 0.8344, 0.4545], ["Si", 0.9998, 0.3332, 0.4534], ["C", 0.1667, 0.5, 0.4417], ["C", 0.3333, 0.8333, 0.4417], ["C", 0.1667, 1.0, 0.4417], ["C", 0.3333, 0.3333, 0.4417], ["C", 0.5, 0.6667, 0.4417], ["C", 0.5, 0.1667, 0.4417], ["C", 0.6667, 0.5, 0.4417], ["C", 0.8333, 0.8333, 0.4417], ["C", 0.6667, 1.0, 0.4417], ["C", 0.8333, 0.3333, 0.4417], ["C", 0.0, 0.6667, 0.4417], ["C", 0.0, 0.1667, 0.4417], ["Si", 0.1667, 0.5, 0.4072], ["Si", 0.3333, 0.8333, 0.4072], ["Si", 0.1667, 1.0, 0.4072], ["Si", 0.3333, 0.3333, 0.4072], ["Si", 0.5, 0.6667, 0.4072], ["Si", 0.5, 0.1667, 0.4072], ["Si", 0.6667, 0.5, 0.4072], ["Si", 0.8333, 0.8333, 0.4072], ["Si", 0.6667, 1.0, 0.4072], ["Si", 0.8333, 0.3333, 0.4072], ["Si", 0.0, 0.6667, 0.4072], ["Si", 0.0, 0.1667, 0.4072], ["C", 0.1667, 0.6667, 0.3957], ["C", 0.3333, 0.0, 0.3957], ["C", 0.1667, 0.1667, 0.3957], ["C", 0.3333, 0.5, 0.3957], ["C", 0.5, 0.8333, 0.3957], ["C", 0.5, 0.3333, 0.3957], ["C", 0.6667, 0.6667, 0.3957], ["C", 0.8333, 0.0, 0.3957], ["C", 0.6667, 0.1667, 0.3957], ["C", 0.8333, 0.5, 0.3957], ["C", 0.0, 0.8333, 0.3957], ["C", 0.0, 0.3333, 0.3957], ["Si", 0.1667, 0.6667, 0.3614], ["Si", 0.3333, 0.0, 0.3614], ["Si", 0.1667, 0.1667, 0.3614], ["Si", 0.3333, 0.5, 0.3614], ["Si", 0.5, 0.8333, 0.3614], ["Si", 0.5, 0.3333, 0.3614], ["Si", 0.6667, 0.6667, 0.3614], ["Si", 0.8333, 0.0, 0.3614], ["Si", 0.6667, 0.1667, 0.3614], ["Si", 0.8333, 0.5, 0.3614], ["Si", 0.0, 0.8333, 0.3614], ["Si", 0.0, 0.3333, 0.3614], ["C", 1.0, 0.5, 0.35], ["C", 0.1667, 0.8333, 0.35], ["C", 0.0, 0.0, 0.35], ["C", 0.1667, 0.3333, 0.35], ["C", 0.3333, 0.6667, 0.35], ["C", 0.3333, 0.1667, 0.35], ["C", 0.5, 0.5, 0.35], ["C", 0.6667, 0.8333, 0.35], ["C", 0.5, 1.0, 0.35], ["C", 0.6667, 0.3333, 0.35], ["C", 0.8333, 0.6667, 0.35], ["C", 0.8333, 0.1667, 0.35], ["Si", 1.0, 0.5, 0.3155], ["Si", 0.1667, 0.8333, 0.3155], ["Si", 0.0, 0.0, 0.3155], ["Si", 0.1667, 0.3333, 0.3155], ["Si", 0.3333, 0.6667, 0.3155], ["Si", 0.3333, 0.1667, 0.3155], ["Si", 0.5, 0.5, 0.3155], ["Si", 0.6667, 0.8333, 0.3155], ["Si", 0.5, 1.0, 0.3155], ["Si", 0.6667, 0.3333, 0.3155], ["Si", 0.8333, 0.6667, 0.3155], ["Si", 0.8333, 0.1667, 0.3155], ["C", 0.1667, 0.6667, 0.3041], ["C", 0.3333, 0.0, 0.3041], ["C", 0.1667, 0.1667, 0.3041], ["C", 0.3333, 0.5, 0.3041], ["C", 0.5, 0.8333, 0.3041], ["C", 0.5, 0.3333, 0.3041], ["C", 0.6667, 0.6667, 0.3041], ["C", 0.8333, 0.0, 0.3041], ["C", 0.6667, 0.1667, 0.3041], ["C", 0.8333, 0.5, 0.3041], ["C", 0.0, 0.8333, 0.3041], ["C", 0.0, 0.3333, 0.3041], ["H", 0.1667, 0.6667, 0.2846], ["H", 0.3333, 0.0, 0.2846], ["H", 0.1667, 0.1667, 0.2846], ["H", 0.3333, 0.5, 0.2846], ["H", 0.5, 0.8333, 0.2846], ["H", 0.5, 0.3333, 0.2846], ["H", 0.6667, 0.6667, 0.2846], ["H", 0.8333, 0.0, 0.2846], ["H", 0.6667, 0.1667, 0.2846], ["H", 0.8333, 0.5, 0.2846], ["H", 0.0, 0.8333, 0.2846], ["H", 0.0, 0.3333, 0.2846], ["Si", 0.9993, 0.4972, 0.9987], ["Si", 0.1676, 0.8356, 0.9994], ["Si", 0.9987, 0.9988, 0.9994], ["Si", 0.1665, 0.332, 0.9996], ["Si", 0.3341, 0.6657, 0.998], ["Si", 0.3299, 0.1691, 0.0001], ["Si", 0.5018, 0.5016, 0.0091], ["Si", 0.6642, 0.8324, 0.9976], ["Si", 0.5001, 0.0037, 0.9978], ["Si", 0.6642, 0.3383, 0.9988], ["Si", 0.8405, 0.6659, 0.9986], ["Si", 0.831, 0.1668, 0.9995], ["C", 0.1669, 0.6659, 0.0104], ["C", 0.3339, 0.0029, 0.0109], ["C", 0.1636, 0.166, 0.0118], ["C", 0.3325, 0.4994, 0.0117], ["C", 0.4996, 0.8343, 0.0101], ["C", 0.4986, 0.3328, 0.0127], ["C", 0.6711, 0.6687, 0.0107], ["C", 0.8305, 0.9982, 0.0106], ["C", 0.6658, 0.1702, 0.0105], ["C", 0.8339, 0.4992, 0.0111], ["C", 0.0002, 0.8341, 0.0114], ["C", 0.0006, 0.3328, 0.0111], ["Si", 0.1668, 0.6669, 0.045], ["Si", 0.3333, 1.0, 0.0453], ["Si", 0.1653, 0.1658, 0.0458], ["Si", 0.3316, 0.4999, 0.0466], ["Si", 0.5, 0.8345, 0.0448], ["Si", 0.4999, 0.3317, 0.0469], ["Si", 0.6692, 0.6687, 0.0462], ["Si", 0.8324, 0.9999, 0.0452], ["Si", 0.6667, 0.1672, 0.0451], ["Si", 0.8342, 0.4998, 0.0453], ["Si", 0.0004, 0.8335, 0.0455], ["Si", 0.9996, 0.3329, 0.0454], ["C", 0.1667, 0.5, 0.0572], ["C", 0.3333, 0.8333, 0.0572], ["C", 0.1667, 1.0, 0.0572], ["C", 0.3333, 0.3333, 0.0572], ["C", 0.5, 0.6667, 0.0572], ["C", 0.5, 0.1667, 0.0572], ["C", 0.6667, 0.5, 0.0572], ["C", 0.8333, 0.8333, 0.0572], ["C", 0.6667, 1.0, 0.0572], ["C", 0.8333, 0.3333, 0.0572], ["C", 0.0, 0.6667, 0.0572], ["C", 0.0, 0.1667, 0.0572], ["Si", 0.1667, 0.5, 0.0917], ["Si", 0.3333, 0.8333, 0.0917], ["Si", 0.1667, 1.0, 0.0917], ["Si", 0.3333, 0.3333, 0.0917], ["Si", 0.5, 0.6667, 0.0917], ["Si", 0.5, 0.1667, 0.0917], ["Si", 0.6667, 0.5, 0.0917], ["Si", 0.8333, 0.8333, 0.0917], ["Si", 0.6667, 1.0, 0.0917], ["Si", 0.8333, 0.3333, 0.0917], ["Si", 0.0, 0.6667, 0.0917], ["Si", 0.0, 0.1667, 0.0917], ["C", 0.1667, 0.6667, 0.1032], ["C", 0.3333, 0.0, 0.1032], ["C", 0.1667, 0.1667, 0.1032], ["C", 0.3333, 0.5, 0.1032], ["C", 0.5, 0.8333, 0.1032], ["C", 0.5, 0.3333, 0.1032], ["C", 0.6667, 0.6667, 0.1032], ["C", 0.8333, 0.0, 0.1032], ["C", 0.6667, 0.1667, 0.1032], ["C", 0.8333, 0.5, 0.1032], ["C", 0.0, 0.8333, 0.1032], ["C", 0.0, 0.3333, 0.1032], ["Si", 0.1667, 0.6667, 0.1375], ["Si", 0.3333, 0.0, 0.1375], ["Si", 0.1667, 0.1667, 0.1375], ["Si", 0.3333, 0.5, 0.1375], ["Si", 0.5, 0.8333, 0.1375], ["Si", 0.5, 0.3333, 0.1375], ["Si", 0.6667, 0.6667, 0.1375], ["Si", 0.8333, 0.0, 0.1375], ["Si", 0.6667, 0.1667, 0.1375], ["Si", 0.8333, 0.5, 0.1375], ["Si", 0.0, 0.8333, 0.1375], ["Si", 0.0, 0.3333, 0.1375], ["C", 1.0, 0.5, 0.1489], ["C", 0.1667, 0.8333, 0.1489], ["C", 0.0, 0.0, 0.1489], ["C", 0.1667, 0.3333, 0.1489], ["C", 0.3333, 0.6667, 0.1489], ["C", 0.3333, 0.1667, 0.1489], ["C", 0.5, 0.5, 0.1489], ["C", 0.6667, 0.8333, 0.1489], ["C", 0.5, 1.0, 0.1489], ["C", 0.6667, 0.3333, 0.1489], ["C", 0.8333, 0.6667, 0.1489], ["C", 0.8333, 0.1667, 0.1489], ["Si", 1.0, 0.5, 0.1833], ["Si", 0.1667, 0.8333, 0.1833], ["Si", 0.0, 0.0, 0.1833], ["Si", 0.1667, 0.3333, 0.1833], ["Si", 0.3333, 0.6667, 0.1833], ["Si", 0.3333, 0.1667, 0.1833], ["Si", 0.5, 0.5, 0.1833], ["Si", 0.6667, 0.8333, 0.1833], ["Si", 0.5, 1.0, 0.1833], ["Si", 0.6667, 0.3333, 0.1833], ["Si", 0.8333, 0.6667, 0.1833], ["Si", 0.8333, 0.1667, 0.1833], ["C", 0.1667, 0.6667, 0.1948], ["C", 0.3333, 0.0, 0.1948], ["C", 0.1667, 0.1667, 0.1948], ["C", 0.3333, 0.5, 0.1948], ["C", 0.5, 0.8333, 0.1948], ["C", 0.5, 0.3333, 0.1948], ["C", 0.6667, 0.6667, 0.1948], ["C", 0.8333, 0.0, 0.1948], ["C", 0.6667, 0.1667, 0.1948], ["C", 0.8333, 0.5, 0.1948], ["C", 0.0, 0.8333, 0.1948], ["C", 0.0, 0.3333, 0.1948], ["H", 0.1667, 0.6667, 0.2143], ["H", 0.3333, 0.0, 0.2143], ["H", 0.1667, 0.1667, 0.2143], ["H", 0.3333, 0.5, 0.2143], ["H", 0.5, 0.8333, 0.2143], ["H", 0.5, 0.3333, 0.2143], ["H", 0.6667, 0.6667, 0.2143], ["H", 0.8333, 0.0, 0.2143], ["H", 0.6667, 0.1667, 0.2143], ["H", 0.8333, 0.5, 0.2143], ["H", 0.0, 0.8333, 0.2143], ["H", 0.0, 0.3333, 0.2143], ["O", 0.8789, 0.7286, 0.6714], ["Ba", 0.6936, 0.3899, 0.6867], ["Ba", 0.0869, 0.0213, 0.8295], ["Ba", 0.2902, 0.0235, 0.6455], ["O", 0.6655, 0.443, 0.64], ["O", 0.1718, 0.3333, 0.9698], ["Ba", 0.5352, 0.9613, 0.6757], ["O", 0.5064, 0.1249, 0.6171], ["Ba", 0.6548, 0.7715, 0.8055], ["O", 0.6622, 0.8146, 0.9684], ["O", 0.1114, 0.1151, 0.6506], ["O", 0.7159, 0.9477, 0.6438], ["O", 0.6268, 0.8203, 0.6976], ["O", 0.9925, 0.4899, 0.9689], ["Ba", 0.4431, 0.4363, 0.9504], ["Ba", 0.3255, 0.038, 0.9386], ["Ba", 0.1632, 0.2372, 0.8872], ["O", 0.1694, 0.3727, 0.5285], ["Ba", 0.9151, 0.944, 0.6178], ["O", 0.2605, 0.5122, 0.582], ["O", 0.6399, 0.7965, 0.9067], ["Ba", 0.2815, 0.2577, 0.6941], ["Ba", 0.9986, 0.0796, 0.7586], ["Sc", 0.5913, 0.3313, 0.609], ["O", 0.1937, 0.8327, 0.53], ["Sc", 0.0026, 0.1726, 0.953], ["O", 0.4853, 0.8413, 0.5776], ["O", 0.0034, 0.5242, 0.529], ["Ba", 0.3278, 0.684, 0.5434], ["Ba", 0.5664, 0.6883, 0.7345], ["O", 0.0559, 0.0237, 0.7193], ["O", 0.5015, 0.0121, 0.9685], ["Ba", 0.4632, 0.1909, 0.8792], ["O", 0.4618, 0.1696, 0.6841], ["Ba", 0.987, 0.7879, 0.5599], ["Sc", 0.2386, 0.3571, 0.8032], ["O", 0.8557, 0.6675, 0.9695], ["Ba", 0.0691, 0.7277, 0.8869], ["O", 0.298, 0.7954, 0.6585], ["Ba", 0.7347, 0.0057, 0.8856], ["O", 0.7673, 0.8438, 0.7683], ["Ba", 0.2205, 0.2432, 0.5596], ["Ba", 0.929, 0.6254, 0.63], ["O", 0.638, 0.5093, 0.7218], ["O", 0.4263, 0.5185, 0.7899], ["Ba", 0.2005, 0.3458, 0.6253], ["O", 0.9572, 0.1534, 0.5916], ["Ba", 0.9126, 0.2557, 0.8266], ["Ba", 0.9933, 0.3859, 0.5667], ["O", 0.7914, 0.7093, 0.5949], ["O", 0.8989, 0.5996, 0.9202], ["Ba", 0.6041, 0.6537, 0.6588], ["Ba", 0.3159, 0.7265, 0.613], ["O", 0.3397, 0.4706, 0.6636], ["O", 0.9999, 0.0063, 0.9694], ["Sc", 0.0377, 0.6623, 0.9484], ["O", 0.3605, 0.173, 0.5301], ["O", 0.485, 0.4865, 0.5295], ["O", 0.5736, 0.0986, 0.9053], ["Ba", 0.1629, 0.5541, 0.6777], ["O", 0.6288, 0.7991, 0.5289], ["O", 0.1995, 0.7674, 0.9225], ["Ba", 0.9, 0.9788, 0.6817], ["O", 0.376, 0.2878, 0.9119], ["O", 0.0142, 0.5434, 0.717], ["O", 0.8007, 0.6307, 0.5291], ["O", 0.8383, 0.0015, 0.8323], ["O", 0.8378, 0.1711, 0.9696], ["O", 0.2844, 0.4116, 0.7334], ["Ba", 0.79, 0.1964, 0.6234], ["O", 0.8304, 0.2043, 0.529], ["Ba", 0.1409, 0.5065, 0.7509], ["O", 0.0222, 0.4397, 0.6376], ["Ba", 0.9275, 0.7178, 0.7167], ["O", 0.3358, 0.6407, 0.9694], ["Ba", 0.3926, 0.0202, 0.572], ["O", 0.0572, 0.3419, 0.789], ["O", 0.3343, 0.195, 0.9713], ["O", 0.1689, 0.8425, 0.5985], ["Ba", 0.8269, 0.8089, 0.9354], ["Ba", 0.6451, 0.3645, 0.5458], ["O", 0.183, 0.0169, 0.8721], ["Ba", 0.4682, 0.8184, 0.9368], ["O", 0.9976, 0.0027, 0.5321], ["Ba", 0.4374, 0.3464, 0.7571], ["O", 0.464, 0.3402, 0.5835], ["O", 0.1601, 0.2902, 0.8374], ["O", 0.6423, 0.3527, 0.9701], ["O", 0.7523, 0.3499, 0.5873], ["Ba", 0.7613, 0.3038, 0.9372], ["O", 0.2237, 0.1798, 0.7898], ["Ba", 0.5596, 0.6181, 0.5729], ["Ba", 0.7383, 0.001, 0.5582], ["O", 0.9585, 0.1393, 0.918], ["O", 0.1636, 0.8375, 0.97], ["O", 0.5153, 0.0047, 0.5296]]}, "structure_after_r2scan": {"lattice_angstrom": [[9.228, 5.328, 0.0], [-9.228, 5.328, 0.0], [0.0, 0.0, 54.93]], "sites_fractional": [["Si", 0.9995, 0.5005, 0.5004], ["Si", 0.1737, 0.8357, 0.5008], ["Si", 0.9993, 0.9999, 0.5027], ["Si", 0.164, 0.3382, 0.5], ["Si", 0.3329, 0.6664, 0.4893], ["Si", 0.3363, 0.1642, 0.5008], ["Si", 0.5001, 0.5006, 0.5003], ["Si", 0.6609, 0.8253, 0.5001], ["Si", 0.4997, 0.0012, 0.5003], ["Si", 0.6664, 0.3325, 0.4895], ["Si", 0.8254, 0.6615, 0.5004], ["Si", 0.8349, 0.1746, 0.5005], ["C", 0.165, 0.6663, 0.4871], ["C", 0.3348, 0.0004, 0.4877], ["C", 0.1678, 0.1685, 0.4897], ["C", 0.3343, 0.4992, 0.4869], ["C", 0.5003, 0.8353, 0.487], ["C", 0.499, 0.3337, 0.4873], ["C", 0.6644, 0.6644, 0.4873], ["C", 0.8308, 0.0003, 0.4899], ["C", 0.6658, 0.1648, 0.4869], ["C", 0.8343, 0.5007, 0.4871], ["C", 0.9997, 0.8312, 0.49], ["C", 0.9994, 0.3358, 0.4874], ["Si", 0.165, 0.6665, 0.4525], ["Si", 0.3329, 0.0, 0.4537], ["Si", 0.1657, 0.1657, 0.4545], ["Si", 0.3337, 0.4987, 0.4523], ["Si", 0.5011, 0.835, 0.4524], ["Si", 0.4987, 0.3334, 0.4525], ["Si", 0.6668, 0.6667, 0.4534], ["Si", 0.834, 0.0001, 0.4546], ["Si", 0.6664, 0.1651, 0.4524], ["Si", 0.8347, 0.5011, 0.4524], ["Si", 1.0, 0.834, 0.4546], ["Si", 0.9997, 0.3331, 0.4535], ["C", 0.1667, 0.5, 0.4417], ["C", 0.3333, 0.8333, 0.4417], ["C", 0.1667, 1.0, 0.4417], ["C", 0.3333, 0.3333, 0.4417], ["C", 0.5, 0.6667, 0.4417], ["C", 0.5, 0.1667, 0.4417], ["C", 0.6667, 0.5, 0.4417], ["C", 0.8333, 0.8333, 0.4417], ["C", 0.6667, 1.0, 0.4417], ["C", 0.8333, 0.3333, 0.4417], ["C", 0.0, 0.6667, 0.4417], ["C", 0.0, 0.1667, 0.4417], ["Si", 0.1667, 0.5, 0.4072], ["Si", 0.3333, 0.8333, 0.4072], ["Si", 0.1667, 1.0, 0.4072], ["Si", 0.3333, 0.3333, 0.4072], ["Si", 0.5, 0.6667, 0.4072], ["Si", 0.5, 0.1667, 0.4072], ["Si", 0.6667, 0.5, 0.4072], ["Si", 0.8333, 0.8333, 0.4072], ["Si", 0.6667, 1.0, 0.4072], ["Si", 0.8333, 0.3333, 0.4072], ["Si", 0.0, 0.6667, 0.4072], ["Si", 0.0, 0.1667, 0.4072], ["C", 0.1667, 0.6667, 0.3957], ["C", 0.3333, 0.0, 0.3957], ["C", 0.1667, 0.1667, 0.3957], ["C", 0.3333, 0.5, 0.3957], ["C", 0.5, 0.8333, 0.3957], ["C", 0.5, 0.3333, 0.3957], ["C", 0.6667, 0.6667, 0.3957], ["C", 0.8333, 0.0, 0.3957], ["C", 0.6667, 0.1667, 0.3957], ["C", 0.8333, 0.5, 0.3957], ["C", 0.0, 0.8333, 0.3957], ["C", 0.0, 0.3333, 0.3957], ["Si", 0.1667, 0.6667, 0.3614], ["Si", 0.3333, 0.0, 0.3614], ["Si", 0.1667, 0.1667, 0.3614], ["Si", 0.3333, 0.5, 0.3614], ["Si", 0.5, 0.8333, 0.3614], ["Si", 0.5, 0.3333, 0.3614], ["Si", 0.6667, 0.6667, 0.3614], ["Si", 0.8333, 0.0, 0.3614], ["Si", 0.6667, 0.1667, 0.3614], ["Si", 0.8333, 0.5, 0.3614], ["Si", 0.0, 0.8333, 0.3614], ["Si", 0.0, 0.3333, 0.3614], ["C", 1.0, 0.5, 0.35], ["C", 0.1667, 0.8333, 0.35], ["C", 0.0, 0.0, 0.35], ["C", 0.1667, 0.3333, 0.35], ["C", 0.3333, 0.6667, 0.35], ["C", 0.3333, 0.1667, 0.35], ["C", 0.5, 0.5, 0.35], ["C", 0.6667, 0.8333, 0.35], ["C", 0.5, 1.0, 0.35], ["C", 0.6667, 0.3333, 0.35], ["C", 0.8333, 0.6667, 0.35], ["C", 0.8333, 0.1667, 0.35], ["Si", 1.0, 0.5, 0.3155], ["Si", 0.1667, 0.8333, 0.3155], ["Si", 0.0, 0.0, 0.3155], ["Si", 0.1667, 0.3333, 0.3155], ["Si", 0.3333, 0.6667, 0.3155], ["Si", 0.3333, 0.1667, 0.3155], ["Si", 0.5, 0.5, 0.3155], ["Si", 0.6667, 0.8333, 0.3155], ["Si", 0.5, 1.0, 0.3155], ["Si", 0.6667, 0.3333, 0.3155], ["Si", 0.8333, 0.6667, 0.3155], ["Si", 0.8333, 0.1667, 0.3155], ["C", 0.1667, 0.6667, 0.3041], ["C", 0.3333, 0.0, 0.3041], ["C", 0.1667, 0.1667, 0.3041], ["C", 0.3333, 0.5, 0.3041], ["C", 0.5, 0.8333, 0.3041], ["C", 0.5, 0.3333, 0.3041], ["C", 0.6667, 0.6667, 0.3041], ["C", 0.8333, 0.0, 0.3041], ["C", 0.6667, 0.1667, 0.3041], ["C", 0.8333, 0.5, 0.3041], ["C", 0.0, 0.8333, 0.3041], ["C", 0.0, 0.3333, 0.3041], ["H", 0.1667, 0.6667, 0.2846], ["H", 0.3333, 0.0, 0.2846], ["H", 0.1667, 0.1667, 0.2846], ["H", 0.3333, 0.5, 0.2846], ["H", 0.5, 0.8333, 0.2846], ["H", 0.5, 0.3333, 0.2846], ["H", 0.6667, 0.6667, 0.2846], ["H", 0.8333, 0.0, 0.2846], ["H", 0.6667, 0.1667, 0.2846], ["H", 0.8333, 0.5, 0.2846], ["H", 0.0, 0.8333, 0.2846], ["H", 0.0, 0.3333, 0.2846], ["Si", 0.9993, 0.4959, 0.9992], ["Si", 0.1682, 0.8352, 0.9998], ["Si", 0.9991, 0.9979, 0.9999], ["Si", 0.1665, 0.3309, 0.9999], ["Si", 0.3338, 0.665, 0.9983], ["Si", 0.3296, 0.1677, 0.0003], ["Si", 0.502, 0.5009, 0.0089], ["Si", 0.665, 0.8306, 0.998], ["Si", 0.5013, 0.0032, 0.9981], ["Si", 0.6641, 0.3374, 0.9992], ["Si", 0.8415, 0.6648, 0.999], ["Si", 0.832, 0.1658, 0.9996], ["C", 0.1669, 0.6654, 0.0106], ["C", 0.3349, 0.0022, 0.011], ["C", 0.1638, 0.1651, 0.0119], ["C", 0.3328, 0.4989, 0.0117], ["C", 0.5001, 0.8335, 0.0101], ["C", 0.4982, 0.3321, 0.0127], ["C", 0.6719, 0.6674, 0.0109], ["C", 0.831, 0.9976, 0.0107], ["C", 0.667, 0.1697, 0.0104], ["C", 0.8341, 0.4981, 0.0113], ["C", 0.001, 0.8337, 0.0115], ["C", 0.0008, 0.332, 0.0112], ["Si", 0.1668, 0.6668, 0.0451], ["Si", 0.3333, 0.9999, 0.0453], ["Si", 0.1652, 0.1656, 0.0458], ["Si", 0.3318, 0.4996, 0.0466], ["Si", 0.4999, 0.8342, 0.0448], ["Si", 0.4997, 0.3318, 0.0469], ["Si", 0.6691, 0.6681, 0.0463], ["Si", 0.8324, 0.9997, 0.0452], ["Si", 0.6671, 0.1673, 0.0451], ["Si", 0.8341, 0.4995, 0.0454], ["Si", 0.0004, 0.8333, 0.0456], ["Si", 0.9996, 0.3326, 0.0455], ["C", 0.1667, 0.5, 0.0572], ["C", 0.3333, 0.8333, 0.0572], ["C", 0.1667, 1.0, 0.0572], ["C", 0.3333, 0.3333, 0.0572], ["C", 0.5, 0.6667, 0.0572], ["C", 0.5, 0.1667, 0.0572], ["C", 0.6667, 0.5, 0.0572], ["C", 0.8333, 0.8333, 0.0572], ["C", 0.6667, 1.0, 0.0572], ["C", 0.8333, 0.3333, 0.0572], ["C", 0.0, 0.6667, 0.0572], ["C", 0.0, 0.1667, 0.0572], ["Si", 0.1667, 0.5, 0.0917], ["Si", 0.3333, 0.8333, 0.0917], ["Si", 0.1667, 1.0, 0.0917], ["Si", 0.3333, 0.3333, 0.0917], ["Si", 0.5, 0.6667, 0.0917], ["Si", 0.5, 0.1667, 0.0917], ["Si", 0.6667, 0.5, 0.0917], ["Si", 0.8333, 0.8333, 0.0917], ["Si", 0.6667, 1.0, 0.0917], ["Si", 0.8333, 0.3333, 0.0917], ["Si", 0.0, 0.6667, 0.0917], ["Si", 0.0, 0.1667, 0.0917], ["C", 0.1667, 0.6667, 0.1032], ["C", 0.3333, 0.0, 0.1032], ["C", 0.1667, 0.1667, 0.1032], ["C", 0.3333, 0.5, 0.1032], ["C", 0.5, 0.8333, 0.1032], ["C", 0.5, 0.3333, 0.1032], ["C", 0.6667, 0.6667, 0.1032], ["C", 0.8333, 0.0, 0.1032], ["C", 0.6667, 0.1667, 0.1032], ["C", 0.8333, 0.5, 0.1032], ["C", 0.0, 0.8333, 0.1032], ["C", 0.0, 0.3333, 0.1032], ["Si", 0.1667, 0.6667, 0.1375], ["Si", 0.3333, 0.0, 0.1375], ["Si", 0.1667, 0.1667, 0.1375], ["Si", 0.3333, 0.5, 0.1375], ["Si", 0.5, 0.8333, 0.1375], ["Si", 0.5, 0.3333, 0.1375], ["Si", 0.6667, 0.6667, 0.1375], ["Si", 0.8333, 0.0, 0.1375], ["Si", 0.6667, 0.1667, 0.1375], ["Si", 0.8333, 0.5, 0.1375], ["Si", 0.0, 0.8333, 0.1375], ["Si", 0.0, 0.3333, 0.1375], ["C", 1.0, 0.5, 0.1489], ["C", 0.1667, 0.8333, 0.1489], ["C", 0.0, 0.0, 0.1489], ["C", 0.1667, 0.3333, 0.1489], ["C", 0.3333, 0.6667, 0.1489], ["C", 0.3333, 0.1667, 0.1489], ["C", 0.5, 0.5, 0.1489], ["C", 0.6667, 0.8333, 0.1489], ["C", 0.5, 1.0, 0.1489], ["C", 0.6667, 0.3333, 0.1489], ["C", 0.8333, 0.6667, 0.1489], ["C", 0.8333, 0.1667, 0.1489], ["Si", 1.0, 0.5, 0.1833], ["Si", 0.1667, 0.8333, 0.1833], ["Si", 0.0, 0.0, 0.1833], ["Si", 0.1667, 0.3333, 0.1833], ["Si", 0.3333, 0.6667, 0.1833], ["Si", 0.3333, 0.1667, 0.1833], ["Si", 0.5, 0.5, 0.1833], ["Si", 0.6667, 0.8333, 0.1833], ["Si", 0.5, 1.0, 0.1833], ["Si", 0.6667, 0.3333, 0.1833], ["Si", 0.8333, 0.6667, 0.1833], ["Si", 0.8333, 0.1667, 0.1833], ["C", 0.1667, 0.6667, 0.1948], ["C", 0.3333, 0.0, 0.1948], ["C", 0.1667, 0.1667, 0.1948], ["C", 0.3333, 0.5, 0.1948], ["C", 0.5, 0.8333, 0.1948], ["C", 0.5, 0.3333, 0.1948], ["C", 0.6667, 0.6667, 0.1948], ["C", 0.8333, 0.0, 0.1948], ["C", 0.6667, 0.1667, 0.1948], ["C", 0.8333, 0.5, 0.1948], ["C", 0.0, 0.8333, 0.1948], ["C", 0.0, 0.3333, 0.1948], ["H", 0.1667, 0.6667, 0.2143], ["H", 0.3333, 0.0, 0.2143], ["H", 0.1667, 0.1667, 0.2143], ["H", 0.3333, 0.5, 0.2143], ["H", 0.5, 0.8333, 0.2143], ["H", 0.5, 0.3333, 0.2143], ["H", 0.6667, 0.6667, 0.2143], ["H", 0.8333, 0.0, 0.2143], ["H", 0.6667, 0.1667, 0.2143], ["H", 0.8333, 0.5, 0.2143], ["H", 0.0, 0.8333, 0.2143], ["H", 0.0, 0.3333, 0.2143], ["O", 0.8851, 0.6913, 0.672], ["Ba", 0.7195, 0.388, 0.6818], ["Ba", 0.1095, 0.9931, 0.8301], ["Ba", 0.3135, 0.0143, 0.6441], ["O", 0.6547, 0.4368, 0.6378], ["O", 0.1717, 0.3306, 0.97], ["Ba", 0.5613, 0.9508, 0.6778], ["O", 0.5207, 0.116, 0.6135], ["Ba", 0.6813, 0.7327, 0.8026], ["O", 0.6638, 0.81, 0.9688], ["O", 0.1345, 0.1059, 0.6508], ["O", 0.7394, 0.937, 0.6447], ["O", 0.6532, 0.803, 0.6983], ["O", 0.993, 0.4874, 0.9693], ["Ba", 0.4442, 0.4351, 0.9518], ["Ba", 0.3323, 0.0377, 0.9398], ["Ba", 0.1729, 0.2221, 0.8877], ["O", 0.1689, 0.3717, 0.5286], ["Ba", 0.9399, 0.9427, 0.6165], ["O", 0.27, 0.5071, 0.5832], ["O", 0.6426, 0.7888, 0.9069], ["Ba", 0.3035, 0.2427, 0.6925], ["Ba", 0.0325, 0.0515, 0.7579], ["Sc", 0.5981, 0.3239, 0.6071], ["O", 0.201, 0.8312, 0.5296], ["Sc", 0.0058, 0.169, 0.9533], ["O", 0.4986, 0.8399, 0.5765], ["O", 0.9995, 0.5227, 0.5292], ["Ba", 0.3372, 0.6808, 0.5434], ["Ba", 0.5908, 0.656, 0.7329], ["O", 0.0869, 0.9998, 0.7186], ["O", 0.5052, 0.0129, 0.9688], ["Ba", 0.4786, 0.1944, 0.8797], ["O", 0.4895, 0.1585, 0.6819], ["Ba", 0.992, 0.7755, 0.5585], ["Sc", 0.265, 0.3229, 0.8032], ["O", 0.861, 0.6653, 0.9698], ["Ba", 0.0882, 0.727, 0.8884], ["O", 0.3322, 0.7932, 0.6581], ["Ba", 0.7462, 0.9975, 0.8861], ["O", 0.8034, 0.8083, 0.7662], ["Ba", 0.232, 0.2464, 0.5589], ["Ba", 0.9298, 0.6037, 0.6261], ["O", 0.6689, 0.4799, 0.7234], ["O", 0.4512, 0.4876, 0.7907], ["Ba", 0.1926, 0.3393, 0.6276], ["O", 0.9655, 0.1535, 0.5924], ["Ba", 0.9271, 0.2106, 0.8228], ["Ba", 0.0033, 0.3834, 0.5665], ["O", 0.8029, 0.7153, 0.5935], ["O", 0.9097, 0.5991, 0.9202], ["Ba", 0.611, 0.6435, 0.6567], ["Ba", 0.3411, 0.7311, 0.6121], ["O", 0.3455, 0.4627, 0.6651], ["O", 0.0002, 0.004, 0.9698], ["Sc", 0.0433, 0.6614, 0.9497], ["O", 0.3638, 0.1695, 0.5296], ["O", 0.4822, 0.4803, 0.5292], ["O", 0.5979, 0.1035, 0.9031], ["Ba", 0.177, 0.5573, 0.6786], ["O", 0.6267, 0.7943, 0.5286], ["O", 0.2101, 0.7651, 0.9236], ["Ba", 0.922, 0.9466, 0.6812], ["O", 0.3876, 0.2839, 0.9123], ["O", 0.0812, 0.563, 0.7222], ["O", 0.7958, 0.6278, 0.529], ["O", 0.8564, 0.9636, 0.829], ["O", 0.841, 0.1684, 0.9695], ["O", 0.3211, 0.3841, 0.7344], ["Ba", 0.7874, 0.1742, 0.6235], ["O", 0.8301, 0.2035, 0.5292], ["Ba", 0.1952, 0.4955, 0.7528], ["O", 0.9989, 0.4121, 0.6429], ["Ba", 0.9511, 0.6976, 0.7191], ["O", 0.334, 0.6406, 0.9695], ["Ba", 0.3906, 0.0125, 0.5692], ["O", 0.0851, 0.3041, 0.7877], ["O", 0.333, 0.1922, 0.9715], ["O", 0.1731, 0.8264, 0.5982], ["Ba", 0.8322, 0.8053, 0.9364], ["Ba", 0.6574, 0.3589, 0.5448], ["O", 0.203, 0.0058, 0.8733], ["Ba", 0.478, 0.8193, 0.9384], ["O", 0.9989, 0.9994, 0.5323], ["Ba", 0.4724, 0.3149, 0.7554], ["O", 0.4785, 0.3301, 0.5804], ["O", 0.1715, 0.2582, 0.8369], ["O", 0.6414, 0.3521, 0.9704], ["O", 0.7796, 0.3734, 0.5888], ["Ba", 0.7648, 0.3051, 0.9386], ["O", 0.2546, 0.1444, 0.7919], ["Ba", 0.573, 0.6143, 0.5712], ["Ba", 0.7524, 0.9964, 0.5574], ["O", 0.9678, 0.1263, 0.9178], ["O", 0.1667, 0.838, 0.9702], ["O", 0.5196, 0.0035, 0.5292]]}, "definitions": "The barrier for holes is the channel's valence edge less the insulator's, and that for electrons is the insulator's conduction edge less the channel's. By our own rule, the glass's valence edge passes over one filled level for every 20 anions, which in oxides usually puts it 0.2 to 0.7 eV under the highest, and with nitrogen can put it further. Its conduction edge passes over up to as many empty levels that are spread over fewer than ten atoms.", "run_times": ["r²SCAN and HSE06 on the channel's crystal (8 atoms): 8 s on 16 vCPUs (Intel Xeon).", "melt, quench and vibrations of the glass with PET-MAD, 6 runs (90 atoms): 1,716 to 1,867 s each on 4 vCPUs (AMD EPYC).", "r²SCAN relaxation of the glass in the DFT code, 6 runs (90 atoms): 319 to 1,133 s each on 16 vCPUs (AMD EPYC, Intel Xeon).", "levels of the glass in the DFT code, once with HSE06 and twice with dielectric-dependent PBE0, 6 runs (90 atoms): 397 to 1,389 s each on 16 vCPUs (AMD EPYC, Intel Xeon).", "melt and quench of the insulator on the channel with PET-MAD, 10 runs (264 atoms): 833 to 2,689 s each on 16 vCPUs (AMD EPYC, Intel Xeon).", "r²SCAN relaxation of the stack in the DFT code, 10 runs (360 atoms): 315 to 675 s each on 16 vCPUs (AMD EPYC, Intel Xeon)."]}